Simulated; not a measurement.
{"material": "amorphous Si₂₉Sn₂₉In₂₆Zn₁₆ oxide", "nominal_atomic_percent": {"In": 9.59, "O": 63.1, "Si": 10.7, "Sn": 10.7, "Zn": 5.9}, "how_its_cells_were_made": "The learned potential PET-MAD-S 1.6 cooled 6 melts of about 103 atoms (starting temperature 3600 to 4200 K) at 79 to 93 K/ps, with its pressure corrected to DFT's, to 45% of their starting temperature, and then to 300 K in a few ps. VASP, in r²SCAN+rVV10 without spin, then relaxed each glass's atoms and volume at 0 K. Springs kept the hot anions from pairing. So fast a quench leaves more disorder than a real glass has, and the composition may really crystallise or unmix.", "cell": "Number 5 of 6. One cell's values scatter about the glass's.", "atoms_in_the_cell": {"In": 10, "O": 65, "Si": 11, "Sn": 11, "Zn": 6}, "structure": {"method": "A learned potential's quench, last relaxed in r²SCAN+rVV10 by our DFT code.", "cubic_cell_side_angstrom": 10.902, "positions_angstrom": {"In": [[3.24, 5.96, 5.34], [8.51, 5.62, 9.71], [0.02, 10.58, 10.42], [5.69, 8.14, 3.19], [5.46, 10.12, 9.52], [0.21, 6.67, 0.37], [9.91, 8.06, 8.34], [9.11, 3.81, 2.17], [10.67, 10.28, 2.64], [10.9, 3.35, 5.44]], "O": [[2.81, 0.43, 3.72], [0.24, 9.8, 5.3], [1.44, 5.61, 8.46], [7.04, 4.77, 6.43], [5.58, 7.87, 6.88], [8.84, 2.67, 5.39], [1.82, 3.57, 10.21], [0.62, 8.34, 9.63], [6.59, 2.41, 0.14], [1.86, 7.16, 4.07], [8.99, 8.99, 6.31], [4.41, 0.92, 8.77], [1.96, 5.28, 2.01], [3.4, 1.52, 0.53], [5.69, 2.9, 7.55], [4.12, 1.48, 6.01], [4.44, 6.48, 3.76], [4.9, 6.8, 1.39], [6.41, 8.16, 9.92], [9.55, 0.46, 7.09], [9.17, 2.94, 0.15], [6.45, 1.67, 4.77], [4.82, 5.37, 8.05], [0.36, 3.28, 1.33], [10.23, 4.49, 7.1], [2.2, 2.93, 3.31], [9.17, 9.88, 9.17], [1.8, 10.65, 9.34], [3.79, 8.95, 2.74], [4.44, 4.54, 10.53], [0.21, 7.13, 6.84], [7.66, 5.07, 3.08], [2.97, 7.39, 6.73], [6.29, 9.83, 4.44], [4.58, 4.33, 5.65], [6.81, 10.53, 0.2], [0.26, 1.81, 9.92], [1.37, 10.46, 1.28], [9.78, 5.87, 1.72], [6.96, 5.55, 0.15], [10.15, 8.37, 3.21], [1.88, 7.74, 0.86], [9.24, 7.49, 10.45], [7.47, 8.07, 2.02], [3.09, 2.87, 8.11], [8.13, 1.33, 9.13], [1.33, 1.84, 5.6], [3.45, 6.83, 9.75], [0.23, 1.18, 3.36], [3.95, 9.64, 0.07], [1.49, 4.95, 5.88], [8.79, 0.15, 4.62], [5.23, 3.57, 2.44], [8.18, 1.96, 2.8], [5.1, 0.48, 2.57], [10.5, 4.88, 10.18], [3.9, 9.15, 8.39], [4.0, 9.67, 5.77], [10.79, 4.12, 3.54], [7.02, 10.35, 7.63], [8.45, 6.71, 7.91], [9.49, 10.1, 0.94], [7.89, 3.78, 8.95], [7.29, 7.41, 4.66], [9.72, 6.32, 4.8]], "Si": [[4.37, 1.96, 7.51], [7.86, 2.61, 10.1], [9.72, 10.39, 5.79], [4.07, 8.53, 6.89], [1.2, 3.97, 2.55], [1.65, 1.54, 4.05], [5.56, 4.43, 6.96], [0.61, 5.53, 7.11], [8.04, 1.63, 4.4], [8.42, 0.07, 8.22], [0.12, 3.34, 10.6]], "Sn": [[4.72, 0.22, 4.6], [7.95, 8.9, 0.25], [3.03, 7.04, 2.35], [0.22, 7.77, 4.9], [8.69, 6.83, 3.11], [2.43, 1.62, 9.69], [3.09, 4.82, 9.12], [2.58, 8.67, 9.89], [5.34, 6.46, 10.35], [6.98, 8.9, 6.05], [3.35, 10.69, 1.71]], "Zn": [[8.25, 6.18, 6.06], [4.68, 2.98, 0.74], [8.36, 3.49, 7.11], [6.71, 1.07, 1.6], [6.04, 5.22, 2.02], [5.37, 3.3, 4.24]]}}, "density": {"method": "The volume that VASP's r²SCAN+rVV10 gave after the learned potential's quench.", "known_error": "It was 4% from the measured density (root mean square) in 45 oxide glasses and dense films.", "g_per_cm3": 5.38}, "thermal_conductivity": {"method": "Calculated by the harmonic theory of Allen and Feldman, in r²SCAN+rVV10 without spin, by our plane-wave PAW DFT code. That relaxed the cell's atoms again at its volume, to 0.003 eV/Å, and found its force constants by perturbation theory, at 500 eV and Γ. They were interpolated to 4×4×4 wavevectors, with the long-ranged forces of the Born charges. A mode's diffusivity sums its couplings to the others by the heat flux, and we gave that sum's delta function a Gaussian's standard deviation of 1.1 meV, which is four spacings of the lower half of the modes. The modes have Bose–Einstein statistics, and the structure is frozen at every temperature. Anharmonicity, the long free paths of sound waves, any electrons' heat and a film's interfaces are left out.", "known_error": "It usually reads low, and it failed its check on films. For about 55 bulk oxide glasses at room temperature, it gave a median 0.8 of the measured value, and 0.65 to 1.1 for eight in ten. About a quarter of those were measured as diffusivities, which we multiplied by our own heat capacities. For 19 oxide and nitride films the median was 0.8 too, but that range was 0.5 to 1.6, and it predicted the changes between one laboratory's films no better than assuming none. In–Zn and In–Ga–Zn oxides read 0.45 to 0.75, and no oxide of Hf or Zr could be checked. Other temperatures are nearly unchecked, and the cold values can be much lower still, as Si₃N₄'s was at 100 K.", "at_300_k_w_per_m_k": 0.684, "along_x_y_and_z_at_300_k_w_per_m_k": [0.678, 0.716, 0.659], "by_temperature_w_per_m_k": {"100 K": 0.399, "150 K": 0.516, "200 K": 0.593, "250 K": 0.646, "300 K": 0.684, "400 K": 0.732, "500 K": 0.76, "600 K": 0.777}}, "dielectric_response": {"method": "Perturbation theory in r²SCAN+rVV10 by our DFT code, on a shifted 2×2×2 mesh, with the ions' part from the harmonic modes at Γ. One soft mode can dominate that part in a cell.", "known_error": "These weren't themselves checked against measurements. In 356 oxide cells both constants were a median 2% above those of a method in VASP, whose static constant erred by about 25% against measured oxides. That one was 1.6 to 1.8 times too high for five of nine films with much La or Zr, and only 0.4 to 0.6 of the four highest measured constants, those of Nb₂O₅, SrTa₂O₆, LaLuO₃ and a bismuth borate.", "electronic_dielectric_constant": 3.63, "static_dielectric_constant": 11.8, "mean_born_charges_e": {"In": 3.22, "O": -1.94, "Si": 3.35, "Sn": 3.96, "Zn": 2.19}}, "run_times": ["r²SCAN+rVV10 relaxation, perturbation theory with a field and Allen–Feldman sums in our DFT code (103 atoms): 674 s on 16 vCPUs (AMD EPYC)."]}